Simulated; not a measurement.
{"formula": "V11Fe", "space_group": "Immm", "property": "plasma frequency and Fermi velocity", "method": {"name": "r²SCAN", "program": "The DFT code and BoltzTraP2 26.3.1", "known_error": "In our tests on 28 metals, its plasma frequencies missed the measured ones by 13% in the median and were mostly too high, most of all in the magnets Fe and FeSn, at 1.7 and 2.6 times the measured."}, "notes": ["BoltzTraP2 interpolated the bands from 4232 irreducible k-points. The sums over the Fermi surface are at 300 K, without spin–orbit coupling. The plasma frequency is Drude's, unscreened. All electrons are taken to have one mean free path λ, which isn't calculated. Correlations that make electrons heavier are left out.", "These are the figures of the magnetic order that is given, and can change much with that order.", "The remaining notes are on the crystal's structure and ground state.", "r²SCAN puts the magnetic metals Cr, Fe and Co too low in energy beside many of their compounds, so one that has been made can seem unstable, most of all where that element is among its competing phases.", "r²SCAN can give a metal moments that are too large, or that the real one lacks, and can choose the wrong order."], "values": {"plasma_frequency_eV": 5.3, "rms_fermi_velocity_1e5_m_per_s": 3.42, "resistivity_times_mean_free_path_1e-16_ohm_m2": 6.71, "lowest_plasma_frequency_eV": 4.91, "highest_plasma_frequency_eV": 5.99, "resistivity_times_mean_free_path_along_best_axis_1e-16_ohm_m2": 5.23, "resistivity_times_mean_free_path_along_worst_axis_1e-16_ohm_m2": 7.81, "spin_polarisation_of_current_percent": 21}, "structure": {"cell": {"a": 4.189, "b": 5.949, "c": 12.594}, "sites": [["V", "2a", 0, 0, 0], ["V", "4h", 0, 0.2441, 0.5], ["V", "4i", 0, 0, 0.3306], ["V", "4j", 0.5, 0, 0.1657], ["V", "8l", 0, 0.253, 0.164], ["Fe", "2d", 0.5, 0, 0.5]], "relaxed_in": "r²SCAN", "starting_structure": "a guess, made by putting other elements into another crystal's structure, and relaxing or resizing it with learned potentials"}, "ground_state": {"method": "r²SCAN", "program": "dft", "energy_above_hull_meV_per_atom": 8, "magnetic_order": "ferrimagnetic"}, "notes_on_the_results": {"notes": ["The plasma frequency is 5.99 eV along b, 4.92 along c and 4.91 along a, with a root mean square of 5.30.", "The resistivity times λ is 5.23 × 10⁻¹⁶ Ω m² along b, 7.80 along c and 7.81 along a, with a harmonic mean of 6.71.", "The mean plasma frequency is 4.12 eV for the majority spin and 3.34 eV for the minority spin, which add in squares. In these sums the two spins have 0.58 and 0.61 states per eV and atom, with root-mean-square velocities of 3.81 and 3.01 × 10⁵ m/s. With one relaxation time, the current's spin polarisation is 21%, in favour of the majority spin."]}, "run_times": {"this_property": ["r²SCAN single point with band energies, 19 runs (12 atoms, 540 k-points, spin-polarised): from 28 s (bands at 93 k-points) to 54 s (bands at 320 k-points) on 16 vCPUs (AMD EPYC), summing to 13 min.", "BoltzTraP2, band interpolation and Boltzmann transport, 4 runs (12 atoms, 27 bands): from 9 s (93 irreducible k-points) to 27 s (1,513 irreducible k-points) on 4 vCPUs (AMD EPYC), summing to 63 s.", "BoltzTraP2, band interpolation and Boltzmann transport (12 atoms, 27 bands, 4,232 irreducible k-points): 87 s on 32 vCPUs (AMD EPYC).", "Together these used 4.3 vCPU-hours."]}}